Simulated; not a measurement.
{"formula": "CsAg2VO4", "space_group": "I-42m", "property": "orbital make-up of the electronic states", "method": {"name": "r²SCAN, with Löwdin's projections of the states", "program": "our DFT code", "known_error": "In our tests on 61 crystals, our DFT code and VASP agreed within 0.05 eV on a centre and 1 point on a share nine times in ten, but another choice of orbitals often changes a share by 10 to 60% of itself, and typically moves a centre by 0.1 eV, or by 0.3 for an early metal's d and 0.7 for a metal's p."}, "notes": ["Our DFT code projects the states on free atoms' orbitals, made orthogonal by Löwdin's method, and our own script averages over energy, so counts and shares are approximate.", "A shell's centre is the mean energy of the middle 80% of its filled states, over all its element's atoms, and its marks are the means around their 10% and 90% points. Its count includes its share of the bonds, so a formally empty shell has one too.", "What a shell has below the lowest energy that is counted, as in the 2s bands of N, O and F, is left out, so its count can be short.", "Energies are from the valence-band top, and states are counted down to −12 eV, or −17 for Cs 5p. A shell may have gaps between its marks, so its centre is a mean and needn't be a level. Weight in a distant band can pull a mark far out, and the centre too.", "The shares of the highest filled and the lowest empty state are means over any states that are degenerate with them. Those within 0.3 eV can differ, since a flatter band nearby can outweigh that state.", "The empty d shell of Cs isn't projected on, so the other atoms' shares take in part of that weight.", "These states are calculated without spin–orbit coupling, which would split Cs 5p.", "The remaining notes are on the crystal's structure and ground state.", "r²SCAN puts Cu's and Ag's filled d levels too high, so such a compound's gap is typically 0.8 to 1.5 eV too narrow, and can close."], "caution": "Some of these results are doubtful; see the notes after them.", "values": {"filled_shells": {"Cs 5p": {"electrons_per_atom": 5.9, "centre_eV": -7.19, "lower_mark_eV": -7.4, "upper_mark_eV": -5.0}, "Ag 4d": {"electrons_per_atom": 9.9, "centre_eV": -2.18, "lower_mark_eV": -3.9, "upper_mark_eV": -0.9}, "V 3d": {"electrons_per_atom": 3.0, "centre_eV": -3.82, "lower_mark_eV": -4.6, "upper_mark_eV": -1.6}, "O 2p": {"electrons_per_atom": 4.9, "centre_eV": -3.02, "lower_mark_eV": -4.5, "upper_mark_eV": -0.9}}, "shares_within_0.3_eV_of_the_valence_band_top_percent": {"O 2p": 53, "Ag 4d": 44, "V 3d": 1, "the rest": 2}, "shares_within_0.3_eV_of_the_conduction_band_bottom_percent": {"V 3d": 39, "O 2p": 6, "Ag 4d": 1, "the rest": 54}, "shares_of_the_highest_filled_state_percent": {"O 2p": 54, "Ag 4d": 44, "the rest": 1}, "shares_of_the_lowest_empty_state_percent": {"O 2p": 6, "V 3d": 3, "Ag 4d": 2, "the rest": 89}}, "structure": {"cell": {"a": 5.886, "c": 7.709}, "sites": [["Cs", "2a", 0, 0, 0], ["Ag", "4d", 0, 0.5, 0.25], ["V", "2b", 0, 0, 0.5], ["O", "8i", 0.1671, 0.1671, 0.3677]], "relaxed_in": "r²SCAN", "starting_structure": "a calculated one from the Alexandria database"}, "ground_state": {"method": "r²SCAN", "program": "our DFT code", "energy_above_hull_meV_per_atom": 36, "magnetic_order": "none"}, "notes_on_the_results": {"notes": ["The highest energy at which Cs 5p holds most of the states is −7.04 eV, and the next band begins 2.25 eV above that.", "The rest of the states lies in shells that aren't named, such as most elements' outer s, or in no orbital, as between the atoms. At the conduction-band bottom it is so large that the named shells are a poor description. Most metals' empty p shells aren't projected on, so their neighbours' counts and shares take in part of that weight."]}, "run_times": {"this_property": ["Our DFT code, r²SCAN single point with density of states (8 atoms, 6×6×6 k-mesh, 13×13×13 k-mesh for the density of states): 23 s on 16 vCPUs (Intel Xeon)."]}}